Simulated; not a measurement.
{"formula": "Sr2Zn2As3", "space_group": "C2/m", "property": "point defect", "of": {"defect": "Sn on As's site", "site": ["As", "4i", 0.4252, 0, 0.3751]}, "method": {"name": "HSE06 supercell at one k-point, with the atoms held where r²SCAN left them after a search in PBEsol, and corrected for its size", "program": "VASP 6.6.1, with our DFT code for the band gap and the permittivities, and pydefect 0.10.1 for the correction", "known_error": "Only two deep acceptors' levels were checked, which were 0.06 and 0.13 eV deeper than measured."}, "notes": ["Only the nearest neighbours are listed, so longer bonds may be left out."], "caution": "Some of these results are doubtful; see the notes after them.", "values": {"host_band_gap_eV": 0.65, "stable_charges": [1, 0, -1], "transition_levels": [{"charges": "+1/0", "above_valence_band_eV": 0.14, "below_conduction_band_eV": 0.51}, {"charges": "0/-1", "above_valence_band_eV": 0.53, "below_conduction_band_eV": 0.12}]}, "structure": {"cell": {"a": 16.28, "b": 4.28, "c": 11.967, "beta": 126.31}, "sites": [["Sr", "4i", 0.1069, 0, 0.4505], ["Sr", "4i", 0.2337, 0, 0.8369], ["Zn", "4i", 0.0879, 0, 0.1493], ["Zn", "4i", 0.4618, 0, 0.187], ["As", "4i", 0.109, 0, 0.9563], ["As", "4i", 0.3498, 0, 0.7059], ["As", "4i", 0.4252, 0, 0.3751]], "relaxed_in": "r²SCAN", "starting_structure": "a measured one from the Crystallography Open Database"}, "ground_state": {"method": "r²SCAN", "program": "our DFT code", "energy_above_hull_meV_per_atom": 0, "magnetic_order": "none"}, "notes_on_the_results": {"notes": ["Charges from +1 to −1 were calculated, in a supercell of 56 atoms whose images lie 10.4 Å apart. There, at one mean-value k-point, away from Γ, VASP relaxed eleven defect structures with PBEsol, and then, with r²SCAN, the best at each charge that the defect held. A relaxation stops, often at its first step in the second functional, once it is predicted to gain under 4 meV more in the first or 8 meV in the second, and that gain is counted. One that runs out of steps may have up to 50 meV left. The size correction (after Kumagai and Oba) uses a static permittivity of 16.5 to 18.8 by axis, from our DFT code's perturbation theory with r²SCAN. That functional gives this crystal a direct gap of only 0.40 eV, so the permittivity is a rough one, from a coarse k-mesh that avoids the points of high symmetry. Of three sites it is on the one that is lowest at a charge of −1, by 0.09 and 0.31 eV in PBEsol. Its other charges were started only there, and on another site its levels may differ.", "VASP then ran HSE06 on three of the defect's structures and on the perfect cell, with the atoms held. Those are the states that were stable in r²SCAN or might become so, and the hybrid hasn't tested any other charge. The valence-band top is the perfect cell's highest level, moved by r²SCAN's step from its k-point to the true top, and the gap of 0.7 eV is HSE06's by our DFT code.", "As the Fermi level rises through the gap, the defect's charge goes from +1 to 0, then −1. (+1/0) lies 0.14 eV above the valence-band top and 0.51 eV below the conduction-band bottom. (0/−1) lies 0.53 eV above the valence-band top and 0.12 eV below the conduction-band bottom.", "Counting from the valence-band top, the study from r²SCAN's energies, in the same gap, has (+1/0) at 0.15 eV; (0/−1) at 0.54 eV.", "At a charge of −1, it has 1 As at 2.65 Å, 1 Zn at 2.67 Å and 2 Sr at 3.17 Å, where As had 1 As at 2.50 Å, 1 Zn at 2.65 Å and 2 Sr at 3.15 Å. At a charge of 0, with one unpaired electron and 43% of the atoms' spin on one Sn, it has 1 As at 2.60 Å and 1 Zn at 2.69 Å, where As had 1 As at 2.50 Å and 1 Zn at 2.65 Å. At a charge of +1, it has 1 As at 2.54 Å and 1 Zn at 2.69 Å, where As had 1 As at 2.50 Å and 1 Zn at 2.65 Å.", "Not every starting structure settled in the search for a distortion that traps a hole at a charge of −1, so a lower state at a charge of 0 may have been missed.", "The remaining notes are on the crystal's structure and ground state.", "In r²SCAN, a gap as narrow as this crystal's is often half the real one, or less."]}, "run_times": {"this_property": ["Our DFT code, r²SCAN single point (14 atoms, 36 k-points): 15 s on 4 vCPUs (AMD EPYC).", "Our DFT code, HSE06 single point with band energies (14 atoms, 54 k-points, bands at 6 k-points): 5.1 min on 16 vCPUs (AMD EPYC).", "Our DFT code, r²SCAN single point with band energies (14 atoms, 81 k-points, bands at 4 k-points): 19 s on 4 vCPUs (AMD EPYC).", "Our DFT code, r²SCAN DFPT permittivity and Born charges with their ground state (14 atoms, 30 k-points): 3.9 min on 16 vCPUs (AMD EPYC).", "Our DFT code, r²SCAN DFPT Γ-point phonons with their ground state (14 atoms, 30 k-points): 14 min on 16 vCPUs (AMD EPYC).", "pydefect, finite-size charge corrections, 12 runs: 2 to 3 s each on 4 vCPUs, summing to 28 s.", "Its runs, timed or not, include those on the perfect crystal, and the semilocal search for the defect's structures."]}}